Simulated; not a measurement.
{"formula": "Hf2TiS6", "space_group": "C2/m", "property": "band gap", "method": {"name": "HSE06, without phonons or spin–orbit coupling, but for the values that name the coupling", "program": "dft", "known_error": "In our tests on 150 semiconductors to which it gave 1 to 4 eV, HSE06 missed the measured gap by 0.3 eV on average, and was up to about 1 eV too narrow in ionic ones."}, "notes": ["HSE06's band edges were sought on its k-mesh, at points where the ground state's bands lie at or near their edges, and where its own levels pointed to a narrower gap. So a place that symmetry doesn't fix is usually taken from those bands, and is only rough.", "The change that spin–orbit coupling makes to the gap is from HSE06 made self-consistent with it.", "Coordinates of k are in the reciprocal axes of the conventional cell."], "values": {"band_gap_eV": 1.31, "gap_type": "indirect", "valence_top_at": "near k = (0.17, 0, 0.17)", "conduction_bottom_at": "zone-boundary point k = (0, 0, 0.5)", "least_direct_gap_eV": 1.34, "least_direct_gap_at": "near k = (0.17, 0, 0.17)", "band_gap_with_spin_orbit_eV": 1.28, "least_direct_gap_with_spin_orbit_eV": 1.31}, "structure": {"cell": {"a": 13.21, "b": 3.564, "c": 8.495, "beta": 105.65}, "sites": [["Hf", "4i", 0.3342, 0, 0.6719], ["Ti", "2a", 0, 0, 0], ["S", "4i", 0.0262, 0, 0.2949], ["S", "4i", 0.306, 0, 0.3623], ["S", "4i", 0.3689, 0, 0.9778]], "relaxed_in": "r²SCAN+rVV10", "starting_structure": "a calculated one from the Alexandria database"}, "ground_state": {"method": "r²SCAN+rVV10", "program": "dft", "energy_above_hull_meV_per_atom": 14, "band_gap_eV": 0.7, "band_gap_with_spin_orbit_eV": 0.69, "magnetic_order": "none"}, "notes_on_the_results": {"notes": ["At their nearest, the two edges' k-points lie 0.25 Å⁻¹ apart."]}, "run_times": {"this_property": ["HSE06 single point with band energies, 2 runs (9 atoms): 16 s (25 k-points, bands at 2 k-points) and 31 s (96 k-points, bands at 8 k-points) on 16 vCPUs (AMD EPYC).", "HSE06+SOC single point with band energies (9 atoms, 25 k-points, bands at 2 k-points): 86 s on 16 vCPUs (AMD EPYC).", "Together these used 35 vCPU-minutes."]}}